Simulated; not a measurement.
{"formula": "CsAlF4·2H2O", "space_group": "C2/c", "property": "elastic stiffness", "method": {"name": "r²SCAN, from the stresses under strains of about 1% with the atoms relaxed, at 0 K", "program": "dft", "known_error": "In our tests of r²SCAN on semiconductors and insulators without moments, the bulk modulus was typically 6% from the measured one (167 crystals), and the shear modulus 4%, mostly too high (57)."}, "notes": ["The constants are the independent ones, in Voigt's notation, with x along a and y in the plane of a and b.", "The first three moduli are a polycrystal's, as Hill's means of Reuss's and Voigt's bounds, and they give the sound speeds and the Debye temperature. The hydrostatic bulk modulus is a single crystal's, in the limit of zero pressure. The minimum conductivity is Cahill's estimate of what vibrations alone would carry in the same solid fully disordered, at high temperature, and isn't the crystal's.", "An elastically stable crystal can still have unstable vibrations.", "The remaining notes are on the crystal's structure and ground state.", "The gap in r²SCAN is typically 20 to 30% too narrow, by our tests."], "values": {"bulk_modulus_GPa": 32.6, "shear_modulus_GPa": 12.6, "young_modulus_GPa": 33.6, "poisson_ratio": 0.33, "elastically_stable": true, "elastic_constants_GPa": {"C11": 56.4, "C12": 24.6, "C13": 34.0, "C22": 41.6, "C23": 18.8, "C33": 51.5, "C44": 9.2, "C55": 22.3, "C66": 15.1, "C15": 2.8, "C25": 3.9, "C35": 2.2, "C46": 5.5}, "density_g_per_cm3": 3.2, "hydrostatic_bulk_modulus_GPa": 31.3, "bulk_modulus_bounds_GPa": [31.3, 33.8], "shear_modulus_bounds_GPa": [11.2, 14.1], "universal_anisotropy_index": 1.4, "bulk_over_shear_modulus": 2.58, "young_moduli_along_x_y_z_GPa": [29.7, 30.1, 30.5], "linear_compressibilities_along_x_y_z_per_TPa": [3.98, 17.3, 10.7], "longitudinal_sound_speed_km_per_s": 3.93, "transverse_sound_speed_km_per_s": 1.99, "mean_sound_speed_km_per_s": 2.23, "debye_temperature_K": 292, "minimum_lattice_thermal_conductivity_W_per_m_K": 0.85}, "structure": {"cell": {"a": 11.498, "b": 6.65, "c": 8.828, "beta": 123.4}, "sites": [["Cs", "4e", 0, 0.2269, 0.25], ["Al", "4c", 0.25, 0.25, 0], ["O", "8f", 0.1425, 0.3423, 0.7517], ["H", "8f", 0.0548, 0.2731, 0.6623], ["H", "8f", 0.1829, 0.4054, 0.689], ["F", "8f", 0.092, 0.1695, 0.9757], ["F", "8f", 0.2313, 0.4964, 0.0709]], "relaxed_in": "r²SCAN", "starting_structure": "a calculated one from the Materials Project"}, "ground_state": {"method": "r²SCAN", "program": "dft", "energy_above_hull_meV_per_atom": 0, "magnetic_order": "none"}, "run_times": {"this_property": ["r²SCAN relaxation in a fixed cell for the elastic constants, 9 runs (24 atoms, 75 k-points): from 8 s (1 step) to 23 s (5 steps) on 16 vCPUs (AMD EPYC), summing to 2.5 min."]}}